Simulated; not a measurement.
{"formula": "Y2TaPt4Si3", "space_group": "P-4m2", "property": "Bader charges", "method": {"name": "r²SCAN, with Bader's analysis of the density", "program": "our DFT code", "known_error": "In our tests on over 100 crystals, our DFT code's and VASP's mean charges of an element differed by 0.01 e in the median, and by about 0.3 e at most, in perchlorates, where our DFT code's match a calculation with all the electrons."}, "notes": ["Sites are numbered by element in the order of the structure's list, and are given only where an element's atoms differ by 0.05 e or more.", "A Bader charge is not an oxidation state: in a salt it's usually smaller, and in an alloy it also counts how the atoms share the space.", "Our own script averages the atoms' charges, and gives any maximum of the density on a bond between two like atoms of a non-metal or metalloid to those atoms.", "Electrons between the atoms, as in an electride, count as an atom's unless the density has a maximum there.", "The values leave out spin–orbit coupling."], "values": {"mean_charges_e": {"Y": 1.82, "Ta": 1.41, "Pt": -1.75, "Si": 0.65}, "charges_of_unlike_sites_e": {"Pt1": -1.29, "Pt2": -1.23, "Pt3": -2.24, "Si1": 0.32, "Si2": 0.81}, "mean_basin_volumes_Å3": {"Y": 14.8, "Ta": 14.4, "Pt": 24.0, "Si": 13.0}}, "structure": {"cell": {"a": 4.141, "c": 10.438}, "sites": [["Y", "2g", 0, 0.5, 0.2635], ["Ta", "1a", 0, 0, 0], ["Pt", "1c", 0.5, 0.5, 0.5], ["Pt", "1d", 0, 0, 0.5], ["Pt", "2g", 0, 0.5, 0.8588], ["Si", "1b", 0.5, 0.5, 0], ["Si", "2g", 0, 0.5, 0.6332]], "relaxed_in": "r²SCAN", "starting_structure": "a calculated one from the Alexandria database"}, "ground_state": {"method": "r²SCAN", "program": "our DFT code", "energy_above_hull_meV_per_atom": 61, "magnetic_order": "none"}, "run_times": {"this_property": ["Our DFT code, r²SCAN single point with Bader charges (10 atoms, 486 k-points): 57 s on 4 vCPUs (Intel Xeon)."]}}